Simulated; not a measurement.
{"material": "Pnma HfSi(001) on P6₄22 TaSi₂(10-11)", "family": "joints between two conductors", "design": {"substrate": "TaSi2", "film": "HfSi", "fit": 1}, "method": "One abrupt interface between two stoichiometric slabs in vacuum, at 0 K, with the film strained to the substrate. Indices are on the axes of each space group's standard setting. Each crystal was relaxed beforehand in r²SCAN+rVV10 in VASP. The learned potential PET-MAD ranked its faces and endings, and with D3 chose the arrangement, and but for magnetic metals and some other magnets set the film's thinning and inner displacements and each slab's far face, which DFT holds as they are. r²SCAN+rVV10 in our DFT code (PAW, 480 eV, dipole correction) relaxed up to 6 Å on each side of the interface, and the same atoms of each slab alone, for up to three pairs of endings. The values are those of the pair with the highest work of separation less the cost of its two cuts, which is the potential's less what the bare slabs gain in DFT.", "check_against_measurements": {"summary": "The works were compared with published values for 30 pairs. The 6 pairs of solid elements, whose values rest on estimated surface energies, were 0.27 J/m² off (root mean square), but the 24 of a metal on a carbide, nitride or boride, mostly measured as liquid drops and then raised by 28% (the median by which the solid metals' calculated surface energies exceed their liquids' measured surface tensions), were 1.3 J/m² too high on average, and their differences hardly beat predicting none (1.15 against 1.26 J/m²). The work functions of 41 faces, nearly all of elements, were 0.31 eV off, and 0.11 eV too low on average. Works between other compounds, and the distance, are unchecked. About a fifth of the library was added after this comparison: most of its magnets, ordered alloys and semimetals, every crystal of over 24 atoms, and those with Pr, Nd or a noble gas.", "properties": {"work of separation": {"bar": "missed, with an error in a change of 1.18 J/m², against a bar of 0.45 and 1.44 for predicting no change", "least_change_taken_as_resolved": "1.45 J/m²"}, "contact potential": {"bar": "missed, with an error in a change of 0.41 eV, against a bar of 0.30 and 0.82 for predicting no change", "least_change_taken_as_resolved": "0.45 eV"}}}, "warnings": ["Nothing tests how far the two crystals would react in time, or whether this interface could be grown. Other faces, endings or oxygen contents can give very different values."], "substrate": {"formula": "TaSi2", "space_group": "P6_422", "lattice_lengths_A": [4.767, 4.767, 6.553], "face": "(10-11)", "cells_in_the_ending": 1, "outer_planes_before_relaxing": "Si, TaSi at 0.5 Å, Ta at 1.1 Å, TaSi at 1.7 Å", "on_the_relaxed_bare_face": "each element's outermost atom lies at a depth of 0.0 Å for Si and 0.6 Å for Ta", "bare_work_function_eV": 4.64}, "film": {"formula": "HfSi", "space_group": "Pnma", "lattice_lengths_A": [6.853, 3.761, 5.218], "face": "(001)", "cells_in_the_ending": 1, "outer_planes_before_relaxing": "HfSi, HfSi at 1.3 Å, HfSi at 2.6 Å", "on_the_relaxed_bare_face": "each element's outermost atom lies at a depth of 0.0 Å for Si and 0.1 Å for Hf", "note": "The lattice lengths are the unstrained crystal's, and the bare levels the strained film's.", "bare_work_function_eV": 3.83}, "fit": "4 cells of HfSi(001) on 3 of TaSi₂(10-11), with [1-20] along [1-10-1], in 110.8 Å² and 188 atoms; the film is strained by +4.3% and +3.0% in the plane and −1.6% along its normal", "values": {"work_of_separation_J_per_m2": 2.71, "shortest_distance_across_A": 2.38, "contact_potential_eV": -0.81}, "standard_errors": {}, "definitions": {"work_of_separation_J_per_m2": "The energy to part the interface into two relaxed slabs, with the film still strained.", "shortest_distance_across_A": "The shortest distance between an atom of the substrate and one of the film.", "contact_potential_eV": "The film's work function less the substrate's, on the bare faces that join."}, "search": ["the learned potential PET-MAD, with D3's dispersion, relaxed 96 placings of 3 pairs of endings, and has a work of separation of 3.10 J/m² for this one", "TaSi₂ ends, before relaxing and in one cell of its face, in Si, TaSi at 0.5 Å, Ta at 1.1 Å, TaSi at 1.7 Å", "HfSi ends, before relaxing and in one cell of its face, in HfSi, HfSi at 1.3 Å, HfSi at 2.6 Å"], "other_endings": ["in the same DFT with TaSi₂ ending in Si₂, Si at 0.7 Å, TaSi at 1.2 Å, Ta at 1.8 Å, which ranks 0.21 J/m² behind: contact potential −1.20 eV and work of separation 2.48 J/m², with a bare work function of 5.03 eV for TaSi₂ and Si–Si nearest across (its joined cell's furthest atom, of Si, moved 0.87 Å)", "in the same DFT with TaSi₂ ending in Si, Si at 0.7 Å, TaSi at 1.2 Å, Ta at 1.8 Å (the cut goes through a plane of Si₂, and leaves it partly filled, with Si), which ranks 0.34 J/m² behind: contact potential −0.89 eV and work of separation 2.23 J/m², with a bare work function of 4.71 eV for TaSi₂ and Si–Si nearest across (its joined cell's furthest atom, of Si, moved 1.03 Å)"], "bonding": "shortest distance across 2.38 Å (Si–Si, the film's atom first); contacts within 1.17 times their covalent radii and 0.7 Å of both atoms' shortest: Si–Si 3.6 per nm² at 2.38–2.59 Å, Si–Ta 6.3 per nm² at 2.44–3.04 Å, Hf–Si 8.1 per nm² at 2.47–3.11 Å, Hf–Ta 4.5 per nm² at 2.85–3.24 Å", "structure": {"cell_A": [[-7.151, -7.745, 0.0], [7.151, -7.745, 0.0], [0.0, 0.0, 40.32]], "symbols": "Si Si Si Si Ta Ta Ta Si Si Si Si Si Si Ta Ta Ta Si Si Si Si Si Si Ta Ta Ta Si Si Si Si Si Si Ta Ta Ta Si Si Si Si Si Si Ta Ta Ta Si Si Si Si Si Si Ta Ta Ta Si Si Si Si Si Si Ta Ta Ta Si Si Si Si Si Si Ta Ta Ta Si Si Si Si Si Si Ta Ta Ta Si Si Si Si Si Si Ta Ta Ta Si Si Si Si Si Si Ta Ta Ta Si Si Si Si Si Si Ta Ta Ta Si Si Hf Si Si Hf Hf Si Si Hf Hf Si Si Hf Hf Si Si Hf Hf Si Si Hf Hf Si Si Hf Hf Si Si Hf Hf Si Si Hf Hf Si Si Hf Hf Si Si Hf Hf Si Si Hf Hf Si Si Hf Hf Si Si Hf Hf Si Si Hf Hf Si Si Hf Hf Si Si Hf Hf Si Si Hf Hf Si Si Hf Hf Si Si Hf Hf Si Si Hf", "substrate_atoms": 108, "positions_from_the_learned_potential_A": [[-1.16, -4.27, 7.25], [-1.22, -6.74, 7.24], [-0.01, -1.39, 7.82], [1.24, -6.25, 8.26], [3.59, -11.4, 8.35], [4.74, -8.43, 8.92], [-1.2, -5.5, 9.6], [-1.16, -2.91, 9.49], [7.12, -7.75, 9.98], [3.5, -9.95, 10.62], [1.13, -4.76, 10.67], [0.01, -6.97, 11.29], [-1.14, -4.04, 11.81], [-1.2, -1.45, 11.83], [-2.38, -6.25, 12.39], [3.58, -11.05, 12.98], [3.63, -8.45, 13.0], [-0.0, -5.55, 13.5], [5.9, -7.75, 14.11], [-1.25, -2.55, 14.17], [-2.38, -4.75, 14.78], [3.64, -9.6, 15.25], [-1.19, -7.0, 15.31], [-0.0, -4.06, 15.89], [5.96, -8.88, 16.48], [1.22, -6.24, 16.47], [-2.38, -3.37, 16.98], [-1.25, -5.53, 17.66], [3.49, -8.12, 17.59], [-0.0, -2.59, 18.34], [1.11, -7.34, 18.71], [1.18, -4.84, 18.84], [4.74, -9.61, 19.28], [-1.17, -6.61, 20.11], [-1.29, -4.04, 20.07], [-0.08, -1.09, 20.33], [3.61, -4.27, 7.25], [3.55, -6.74, 7.24], [-2.4, -9.13, 7.82], [-1.15, -14.0, 8.26], [1.2, -3.65, 8.35], [-4.8, -8.43, 8.92], [3.56, -5.5, 9.6], [-3.55, -10.65, 9.49], [-2.42, -7.75, 9.98], [1.11, -2.21, 10.62], [-1.25, -12.51, 10.67], [4.78, -6.97, 11.29], [3.63, -4.04, 11.81], [-3.58, -9.19, 11.83], [2.38, -6.25, 12.39], [1.19, -3.3, 12.98], [-5.9, -8.45, 13.0], [4.77, -5.55, 13.5], [-3.63, -7.75, 14.11], [-3.63, -10.29, 14.17], [2.38, -4.75, 14.78], [1.24, -1.86, 15.26], [3.56, -7.01, 15.26], [-2.38, -11.79, 15.85], [-3.57, -8.86, 16.48], [-1.14, -14.02, 16.46], [2.36, -3.35, 16.98], [3.51, -5.6, 17.48], [-6.01, -8.15, 17.62], [-2.29, -10.26, 18.19], [5.96, -7.35, 18.77], [-1.12, -12.56, 18.71], [-4.76, -9.64, 19.34], [3.57, -6.6, 19.78], [3.65, -4.07, 19.45], [-2.1, -9.14, 20.47], [1.22, -12.02, 7.25], [-5.98, -6.74, 7.24], [2.37, -9.13, 7.82], [-3.53, -6.25, 8.26], [-1.18, -11.4, 8.35], [-0.03, -8.43, 8.92], [1.18, -13.24, 9.6], [1.22, -10.65, 9.49], [2.35, -7.75, 9.98], [-1.27, -9.95, 10.62], [-3.64, -4.76, 10.67], [-4.76, -6.97, 11.29], [1.25, -11.78, 11.81], [1.19, -9.19, 11.83], [0.0, -13.99, 12.39], [-1.19, -11.05, 12.98], [-1.13, -8.45, 13.0], [-4.77, -5.55, 13.5], [1.13, -7.75, 14.11], [1.13, -10.29, 14.17], [0.0, -12.49, 14.78], [-1.15, -9.59, 15.25], [-5.96, -7.01, 15.27], [2.4, -11.81, 15.83], [1.17, -8.85, 16.43], [-3.5, -6.26, 16.49], [0.01, -11.1, 16.93], [1.15, -13.31, 17.49], [-1.27, -8.04, 17.69], [2.39, -10.4, 18.12], [-3.53, -7.38, 18.94], [-3.59, -4.83, 18.72], [0.01, -9.63, 19.26], [-5.97, -6.63, 19.77], [1.22, -11.81, 19.9], [2.36, -8.89, 19.91], [-0.41, -0.45, 32.99], [4.93, -6.26, 33.08], [-5.74, -6.26, 32.11], [-3.7, -8.2, 31.91], [-1.14, -14.01, 30.56], [-6.31, -8.2, 30.56], [-2.75, -8.2, 29.4], [-4.74, -6.26, 29.37], [-0.19, -0.45, 28.04], [4.97, -6.26, 27.96], [-5.76, -6.27, 26.86], [-3.76, -8.2, 26.78], [-1.15, -13.96, 25.5], [-6.32, -8.18, 25.43], [-2.73, -8.22, 24.27], [-4.61, -6.22, 24.37], [-0.19, -0.33, 22.94], [4.97, -6.19, 22.69], [1.43, -13.87, 22.13], [-3.95, -8.02, 21.8], [-0.41, -12.07, 32.99], [-2.22, -10.13, 33.08], [1.41, -10.14, 32.11], [-3.7, -4.33, 31.91], [-1.14, -10.14, 30.56], [0.84, -12.07, 30.56], [-2.75, -4.33, 29.4], [2.41, -10.14, 29.37], [-0.19, -12.07, 28.04], [-2.18, -10.14, 27.96], [1.39, -10.14, 26.86], [-3.76, -4.32, 26.78], [-1.19, -10.15, 25.45], [0.81, -12.05, 25.38], [-2.66, -4.3, 24.24], [2.46, -10.15, 24.22], [-0.24, -12.01, 22.83], [-2.3, -10.15, 22.8], [1.4, -10.13, 21.69], [-3.7, -4.33, 21.63], [-0.41, -8.2, 32.99], [-2.22, -6.26, 33.08], [1.41, -6.26, 32.11], [3.45, -8.2, 31.91], [-1.14, -6.27, 30.56], [0.84, -8.2, 30.56], [4.4, -8.2, 29.4], [2.41, -6.26, 29.37], [-0.19, -8.2, 28.04], [-2.18, -6.26, 27.96], [1.39, -6.27, 26.86], [3.39, -8.2, 26.78], [-1.15, -6.28, 25.44], [0.8, -8.23, 25.36], [4.48, -8.17, 24.4], [2.35, -6.29, 24.21], [-0.24, -8.27, 22.72], [-2.13, -6.28, 22.79], [1.37, -6.42, 21.44], [3.41, -8.28, 22.04], [-0.41, -4.32, 32.99], [4.93, -10.13, 33.08], [1.41, -2.39, 32.11], [3.45, -4.33, 31.91], [-1.14, -2.39, 30.56], [0.84, -4.33, 30.56], [-2.75, -12.07, 29.4], [-4.74, -10.14, 29.37], [-0.19, -4.32, 28.04], [-2.18, -2.39, 27.96], [1.39, -2.39, 26.86], [3.39, -4.32, 26.78], [-1.13, -2.41, 25.47], [0.81, -4.35, 25.37], [-2.77, -12.11, 24.31], [-4.74, -10.12, 24.25], [-0.13, -4.45, 22.75], [-1.98, -2.43, 22.68], [1.35, -2.31, 21.77], [3.09, -4.34, 21.87]], "relaxed_positions_A": [[-1.16, -4.27, 7.25], [-1.22, -6.74, 7.24], [-0.01, -1.39, 7.82], [1.24, -6.25, 8.26], [3.59, -11.4, 8.35], [4.74, -8.43, 8.92], [-1.2, -5.5, 9.6], [-1.16, -2.91, 9.49], [7.12, -7.75, 9.98], [3.5, -9.95, 10.62], [1.13, -4.76, 10.67], [0.01, -6.97, 11.29], [-1.14, -4.04, 11.81], [-1.2, -1.45, 11.83], [-2.38, -6.25, 12.39], [3.58, -11.05, 12.98], [3.63, -8.45, 13.0], [0.0, -5.55, 13.5], [5.9, -7.75, 14.11], [-1.25, -2.55, 14.17], [-2.38, -4.75, 14.78], [3.64, -9.6, 15.27], [-1.18, -6.99, 15.34], [0.0, -4.06, 15.91], [5.95, -8.87, 16.51], [1.23, -6.24, 16.53], [-2.39, -3.37, 16.99], [-1.25, -5.51, 17.72], [3.5, -8.1, 17.62], [-0.0, -2.59, 18.39], [1.13, -7.34, 18.79], [1.2, -4.83, 18.92], [4.74, -9.6, 19.31], [-1.15, -6.61, 20.17], [-1.28, -4.02, 20.15], [-0.1, -1.09, 20.43], [3.61, -4.27, 7.25], [3.55, -6.74, 7.24], [-2.4, -9.13, 7.82], [-1.15, -14.0, 8.26], [1.2, -3.65, 8.35], [-4.8, -8.43, 8.92], [3.56, -5.5, 9.6], [-3.55, -10.65, 9.49], [-2.42, -7.75, 9.98], [1.11, -2.21, 10.62], [-1.25, -12.51, 10.67], [4.78, -6.97, 11.29], [3.63, -4.04, 11.81], [-3.58, -9.19, 11.83], [2.38, -6.25, 12.39], [1.19, -3.3, 12.98], [-5.9, -8.45, 13.0], [4.77, -5.55, 13.5], [-3.63, -7.75, 14.11], [-3.63, -10.29, 14.17], [2.38, -4.75, 14.78], [1.25, -1.87, 15.29], [3.57, -7.01, 15.28], [-2.38, -11.81, 15.86], [-3.57, -8.85, 16.51], [-1.13, -14.01, 16.5], [2.36, -3.36, 17.03], [3.5, -5.57, 17.54], [-6.01, -8.12, 17.66], [-2.3, -10.26, 18.24], [5.98, -7.34, 18.84], [-1.13, -12.53, 18.73], [-4.77, -9.63, 19.39], [3.58, -6.6, 19.83], [3.69, -4.06, 19.55], [-2.13, -9.15, 20.51], [1.22, -12.02, 7.25], [-5.98, -6.74, 7.24], [2.37, -9.13, 7.82], [-3.53, -6.25, 8.26], [-1.18, -11.4, 8.35], [-0.03, -8.43, 8.92], [1.18, -13.24, 9.6], [1.22, -10.65, 9.49], [2.35, -7.75, 9.98], [-1.27, -9.95, 10.62], [-3.64, -4.76, 10.67], [-4.76, -6.97, 11.29], [1.25, -11.78, 11.81], [1.19, -9.19, 11.83], [0.0, -13.99, 12.39], [-1.19, -11.05, 12.98], [-1.13, -8.45, 13.0], [-4.77, -5.55, 13.5], [1.13, -7.75, 14.11], [1.13, -10.29, 14.17], [0.0, -12.49, 14.78], [-1.15, -9.59, 15.27], [-5.95, -7.01, 15.3], [2.4, -11.81, 15.84], [1.16, -8.83, 16.46], [-3.5, -6.25, 16.54], [0.01, -11.1, 16.94], [1.14, -13.29, 17.53], [-1.27, -8.03, 17.73], [2.38, -10.38, 18.18], [-3.5, -7.37, 19.0], [-3.6, -4.79, 18.77], [0.01, -9.62, 19.29], [-5.93, -6.63, 19.84], [1.2, -11.82, 19.99], [2.37, -8.9, 20.0], [-0.41, -0.43, 33.11], [4.94, -6.24, 33.2], [-5.74, -6.24, 32.23], [-3.7, -8.18, 32.04], [-1.14, -13.99, 30.68], [-6.3, -8.18, 30.68], [-2.75, -8.18, 29.52], [-4.74, -6.24, 29.49], [-0.18, -0.43, 28.16], [4.97, -6.24, 28.09], [-5.75, -6.24, 26.98], [-3.76, -8.17, 26.9], [-1.14, -13.95, 25.61], [-6.32, -8.16, 25.52], [-2.73, -8.18, 24.37], [-4.62, -6.19, 24.48], [-0.18, -0.34, 23.04], [4.97, -6.2, 22.83], [1.43, -13.84, 22.21], [-3.94, -8.01, 21.87], [-0.41, -12.05, 33.11], [-2.21, -10.11, 33.2], [1.41, -10.11, 32.23], [-3.7, -4.31, 32.04], [-1.14, -10.12, 30.68], [0.85, -12.05, 30.68], [-2.75, -4.31, 29.52], [2.41, -10.11, 29.49], [-0.18, -12.05, 28.16], [-2.18, -10.11, 28.09], [1.4, -10.12, 26.98], [-3.76, -4.3, 26.9], [-1.2, -10.11, 25.56], [0.81, -12.02, 25.48], [-2.67, -4.28, 24.37], [2.48, -10.12, 24.35], [-0.25, -12.0, 22.99], [-2.29, -10.14, 22.9], [1.41, -10.14, 21.79], [-3.69, -4.31, 21.73], [-0.41, -8.18, 33.11], [-2.21, -6.24, 33.2], [1.41, -6.24, 32.23], [3.45, -8.18, 32.04], [-1.14, -6.24, 30.68], [0.85, -8.18, 30.68], [4.4, -8.18, 29.52], [2.41, -6.24, 29.49], [-0.18, -8.17, 28.16], [-2.18, -6.24, 28.09], [1.4, -6.24, 26.98], [3.39, -8.17, 26.9], [-1.14, -6.24, 25.54], [0.79, -8.2, 25.45], [4.48, -8.15, 24.51], [2.38, -6.26, 24.34], [-0.24, -8.25, 22.82], [-2.13, -6.25, 22.86], [1.37, -6.37, 21.53], [3.38, -8.25, 22.15], [-0.41, -4.3, 33.11], [4.94, -10.11, 33.2], [1.41, -2.37, 32.23], [3.45, -4.31, 32.04], [-1.14, -2.37, 30.68], [0.85, -4.31, 30.68], [-2.75, -12.05, 29.52], [-4.74, -10.11, 29.49], [-0.18, -4.3, 28.16], [-2.18, -2.37, 28.09], [1.4, -2.37, 26.98], [3.39, -4.3, 26.9], [-1.13, -2.38, 25.59], [0.81, -4.31, 25.46], [-2.76, -12.09, 24.44], [-4.74, -10.09, 24.35], [-0.14, -4.41, 22.87], [-2.03, -2.39, 22.86], [1.35, -2.33, 21.84], [3.12, -4.34, 21.96]], "largest_force_eV_per_A": 0.047}, "run_times": ["structure search with the learned potential PET-MAD and D3 (188 atoms): 611 s on 16 vCPUs (Intel Xeon).", "r²SCAN+rVV10 relaxation of a slab in our DFT code, 7 runs (80 to 188 atoms): 115 to 911 s each on 16 vCPUs (AMD EPYC, Intel Xeon).", "r²SCAN+rVV10 single point of a slab in our DFT code, 3 runs (188 atoms): 372 to 477 s each on 60 vCPUs (Intel Xeon).", "r²SCAN+rVV10 single point of a slab in our DFT code, 4 runs (80 to 108 atoms): 154 to 241 s each on 16 vCPUs (Intel Xeon)."]}